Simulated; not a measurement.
{"formula": "RbSbSeO6", "space_group": "P312", "property": "effective masses", "method": {"name": "r²SCAN without spin–orbit coupling or phonons, as the bare bands' conductivity masses, averaged over each edge's carriers at 300 K", "program": "The DFT code and BoltzTraP2 26.3.1", "known_error": "We have no test on bands as narrow as its holes', whose masses depend strongly on the functional, and whose real carriers often hop as small polarons, while in our tests the electrons' masses of 12 semiconductors were 8% off HSE06's."}, "notes": ["A carrier's mass is the harmonic mean over directions.", "The distance to the next band is the least at one k-point, among the states within 0.1 eV of the edge.", "Coordinates of k are in the reciprocal axes of the conventional cell.", "The remaining notes are on the crystal's structure and ground state.", "The gap in r²SCAN is typically 20 to 30% too narrow, by our tests."], "values": {"electron_mass_mₑ": 0.6, "electron_masses_by_direction_mₑ": {"in the ab plane": 0.5, "along c": 0.98}, "electron_density_of_states_mass_mₑ": 0.6, "effective_density_of_conduction_states_at_300_K_per_cm3": 1.2e+19, "conduction_bottom_at": "Γ", "distance_to_the_next_conduction_band_eV": 2.37, "hole_mass_mₑ": 17, "hole_masses_by_direction_mₑ": {"in the ab plane": 14, "along c": 36}, "hole_density_of_states_mass_mₑ": 29, "effective_density_of_valence_states_at_300_K_per_cm3": 3.9e+21, "valence_top_at": "near k = (0.65, −0.31, 0.45)", "distance_to_the_next_valence_band_eV": 0.0}, "structure": {"cell": {"a": 5.065, "c": 6.396}, "sites": [["Rb", "1a", 0, 0, 0], ["Sb", "1d", "1/3", "2/3", 0.5], ["Se", "1f", "2/3", "1/3", 0.5], ["O", "6l", 0.3941, 0.0267, 0.3343]], "relaxed_in": "r²SCAN", "starting_structure": "a calculated one from the Alexandria database"}, "ground_state": {"method": "r²SCAN", "program": "dft", "energy_above_hull_meV_per_atom": 64, "magnetic_order": "none"}, "run_times": {"this_property": ["r²SCAN single point with band energies, 3 runs (9 atoms, 81 k-points): from 8 s (bands at 1 k-point) to 18 s (bands at 55 k-points) on 4 vCPUs (Intel Xeon), summing to 41 s.", "r²SCAN single point with band energies, 3 runs (9 atoms, 81 k-points): from 13 s to 24 s (both of those: bands at 320 k-points) on 16 vCPUs (Intel Xeon), summing to 52 s.", "BoltzTraP2, band interpolation and Boltzmann transport (9 atoms, 4 bands, 284 irreducible k-points): 4 s on 4 vCPUs (AMD EPYC).", "Together these used 17 vCPU-minutes."]}}